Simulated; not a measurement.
{"formula": "Yb3Os2O10", "space_group": "C2/m", "property": "relaxed structure and formation energy", "method": {"name": "r²SCAN", "program": "dft", "known_error": "On oxides and halides in our tests, it missed measured formation enthalpies by 0.07 eV per atom and volumes by 1% on average. Its competing phases and elements may have used any of our builds. Put on one zero, their energies agreed within 0.13 meV per atom in nine of ten, but about one magnetic run in fifty ended in another state."}, "notes": ["The hull is built from a list of measured and predicted phases of these elements, in the same method. Most of those were relaxed by a learned potential and then loosely by DFT, which in a few left the potential's cell as it was.", "In our tests the cohesive energies of 22 transition metals missed by 0.4 eV per atom on average, and a compound carries its elements' errors in proportion.", "A label such as Yb1 counts that element's sites, in the structure's order.", "The formation energy is relative to fcc Yb, hcp Os and O₂ molecules.", "Our list of phases has no other structure of this formula, so none was compared.", "r²SCAN binds trivalent Yb too weakly, by about 0.6 eV for each Yb atom beyond its usual error, and divalent YbCl₂ by 0.4, in our tests against measurement. It also puts Yb's filled 4f levels too high, which narrows the gap of a compound of divalent Yb or closes it.", "The calculation leaves out spin–orbit coupling, which is strong on Os, and can change or remove the moments, and with them the order and any gap.", "r²SCAN can give a metal moments that are too large, or that the real one lacks, and can choose the wrong order."], "caution": "Some of these results are doubtful; see the notes after them.", "values": {"formation_energy_eV_per_atom": -2.258, "energy_above_hull_meV_per_atom": 47, "cohesive_energy_eV_per_atom": 5.64, "band_gap_eV": 0.0, "states_at_fermi_level_per_eV_per_atom": 0.77, "unenhanced_sommerfeld_coefficient_mJ_per_K2_per_mol_of_atoms": 1.82, "density_g_per_cm3": 10.08, "volume_Å3_per_atom": 11.64, "magnetic_order": "antiferromagnetic", "kind_of_order_is_decided_in_this_method": false, "net_moment_μB_per_formula_unit": 0.0, "dimensions_of_bonding": 3, "is_polar": false, "nearest_neighbours_Å": {"Os–O": 1.88, "Yb–O": 2.26}, "neighbours": {"Yb1": "8 O (2 at 2.30, 4 at 2.35 and 2 at 2.37 Å) [YbO₈ cube]", "Yb2": "8 O at 2.26 to 2.64 Å [4 more O at 3.11 to 3.12 Å]", "Os": "6 O at 1.88 to 2.02 Å and 1 Os at 2.43 Å [OsO₆ octahedron, angles 81 to 105°]", "O1": "1 Os at 1.91 Å and 3 Yb (1 at 2.30 and 2 at 2.32 Å)", "O2": "2 Os at 1.95 and 2.02 Å (75° apart) and 1 Yb at 2.37 Å", "O3": "1 Os at 1.93 Å and 2 Yb at 2.26 Å", "O4": "1 Os at 1.88 Å and 3 Yb (1 at 2.35, 1 at 2.51 and 1 at 2.64 Å)"}, "shortest_distances_of_other_pairs_Å": {"Yb–Os": 3.3, "Yb–Yb": 3.7}, "lowest_mixture_of_other_formulas": [{"formula": "Yb3OsO7", "space_group": "Cmcm", "share_of_atoms": 0.733, "formation_energy_eV_per_atom": -2.756, "structure_is_by_analogy": true}, {"formula": "Os2O5", "space_group": "C2/c", "share_of_atoms": 0.156, "formation_energy_eV_per_atom": -1.088, "structure_is_from": "OQMD"}, {"formula": "OsO4", "space_group": "C2/c", "share_of_atoms": 0.111, "formation_energy_eV_per_atom": -1.023, "structure_is_from": "the Materials Project"}], "energy_above_that_mixture_meV_per_atom": 47}, "structure": {"cell": {"a": 7.5, "b": 7.509, "c": 6.785, "beta": 113.96}, "sites": [["Yb", "2a", 0, 0, 0], ["Yb", "4h", 0, 0.2538, 0.5], ["Os", "4i", 0.3679, 0, 0.8211], ["O", "4i", 0.0891, 0, 0.7139], ["O", "4i", 0.3407, 0, 0.0947], ["O", "4i", 0.3361, 0, 0.5245], ["O", "8j", 0.1328, 0.2522, 0.2157]], "relaxed_in": "r²SCAN", "before_relaxation": {"source": "a guess, made by putting other elements into another crystal's structure, and relaxing or resizing it with learned potentials", "space_group": "C2/m", "cell": {"a": 7.482, "b": 7.439, "c": 6.876, "beta": 113.21}, "sites": [["Yb", "2a", 0, 0, 0], ["Yb", "4h", 0, 0.2501, 0.5], ["Os", "4i", 0.3704, 0, 0.8214], ["O", "4i", 0.0889, 0, 0.7133], ["O", "4i", 0.3379, 0, 0.0891], ["O", "4i", 0.3408, 0, 0.5273], ["O", "8j", 0.1328, 0.2483, 0.2184]]}}, "notes_on_the_results": {"notes": ["DFT reaches this structure both by itself and after a learned potential has taken the relaxation's first steps. No distortion of lower symmetry was looked for, except any that an order of spins or orbitals brings, so the crystal may be unstable against one.", "The states at the Fermi level are averaged over about 0.1 eV. Its bands overlap so little that this average may be what gives it most of them, so they and the Sommerfeld coefficient are only rough.", "Through its 8 O, Yb1 shares edges with 4 Yb and 2 Os, and corners with 4 Yb and 6 Os. Through its 8 O, Yb2 shares edges with 6 Yb and 4 Os, and corners with 2 Yb. Through its 6 O, Os shares edges with 5 Yb and 1 Os, and corners with 3 Yb.", "The relaxed crystal is itself among the listed phases, one built by analogy with a form of La₃Os₂O₁₀.", "The magnetic order is undecided, since the lowest states are too close to rank with confidence.", "Any gap is under 0.05 eV, as the valence and conduction bands touch or nearly do.", "Its bands and formation energy have no values with spin–orbit coupling, since the run with it ended with other moments than the run without, which may or may not be the coupling's doing. Those runs have no gap, with the coupling or without it.", "With an open 4f shell on Yb, the crystal may really have a gap: in our tests r²SCAN left none in NaYbS₂, to which HSE06 gave 2.2 eV."]}, "run_times": {"relaxation_and_ground_state": ["The learned potential PET-MAD, first guess at the structure, which DFT may not use (15 atoms): 9 s on 4 vCPUs (Intel Xeon).", "r²SCAN single point, 3 runs (15 atoms): from 15 s (128 k-points, light settings) to 30 s (54 k-points, spin-polarised) on 4 vCPUs (Intel Xeon), summing to 71 s.", "r²SCAN single point, 35 runs (spin-polarised): from 9 s (15 atoms, 128 k-points, light settings) to 5.1 min (15 atoms, 686 k-points) on 16 vCPUs (Intel Xeon), summing to 23 min.", "r²SCAN relaxation, 4 runs (spin-polarised): from 16 s (15 atoms, 100 k-points, 6 steps) to 2.6 min (15 atoms, 686 k-points, 2 steps) on 16 vCPUs (Intel Xeon), summing to 6.1 min.", "r²SCAN single point with band energies (30 atoms, 7×7×7 k-mesh, bands at 207 k-points, spin-polarised): 6.2 min on 16 vCPUs (Intel Xeon).", "r²SCAN single point with density of states, with its SCF unconverged (30 atoms, 4×4×4 k-mesh, 8×8×8 k-mesh for the density of states, spin-polarised): 50 min on 16 vCPUs (Intel Xeon).", "r²SCAN single point with density of states (30 atoms, 4×4×4 k-mesh, 8×8×8 k-mesh for the density of states, spin-polarised): 5.5 min on 32 vCPUs (Intel Xeon).", "r²SCAN+SOC single point with density of states, with its SCF unconverged (30 atoms, 4×4×4 k-mesh, 8×8×8 k-mesh for the density of states): 34 min on 16 vCPUs (Intel Xeon).", "r²SCAN+SOC single point with density of states (30 atoms, 4×4×4 k-mesh, 8×8×8 k-mesh for the density of states): 58 min on 32 vCPUs (Intel Xeon).", "Together these used 66 vCPU-hours."]}}